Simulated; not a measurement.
{"step": "Al(CH3)3Cl* → Al(CH3)3* + Cl*", "face": "Co(0001)", "about": "Part of a network of reactions for the thermal atomic layer deposition of Co on itself. The slab was cut from the crystal at rev-vdW-DF2's lattice (a = 2.478, c = 4.003 Å), and is 6.0 Å thick, with its lowest 50% of atoms held. It's a magnet in rev-vdW-DF2, with up to 1.7 μB on an atom, and the learned potentials that proposed its structures take no spin. In rev-vdW-DF2's tests of this slab with Cl, CO and an adatom, a finer k-mesh than the energies' moved an energy of adsorption by up to 0.02 eV (1.2%), a wider cell (where the site was the same) by 0.01 eV (0.7%), and more held layers by 0.02 eV (0.9%), where the percentages are of those energies' mean size. r²SCAN+rVV10 makes the clean slab a stronger magnet than rev-vdW-DF2 does (1.80 μB an atom against 1.67), and can stand apart on it: counted from CH₄ and H₂, it puts a C atom 0.67 eV higher, against at most 0.13 on the pure metals without spin.", "method": "Plane-wave PAW DFT in our DFT code. rev-vdW-DF2 made the structures and vibrations, from starts that learned potentials proposed, and r²SCAN+rVV10, optB88-vdW and RPBE are single points on those structures. optB88-vdW is close kin to rev-vdW-DF2, so their agreement shows little, and RPBE has no dispersion, so it binds large fragments too weakly. A star marks what is adsorbed. Each fragment is alone in its cell on a clean face, where a film that grows is crowded and rough. Energies are electronic, with no zero-point energy unless they say so. The slab is Co64, with its lowest 32 atoms held, in a cell of 0.85 nm² by 22.5 Å, with a dipole correction. Its k-mesh is 2×2 shifted for structures and 3×3 shifted for energies, which are extrapolated from a Gaussian smearing of 0.2 eV. Each energy had a search for lower electronic states. rev-vdW-DF2's also tested for a magnet, and the other methods have spin only where it found one. Wavenumbers are with the slab held still, so by the reduced mass the stretch of a bond to one of its atoms is too low, by up to about half where that atom is much the lighter. Reactants and products are each at their lowest found, and apart, from runs that aren't among those timed here. For a metal complex that any cycle doses, a whole silane, H2, O2, O3 and N2O, that is only among the forms in which it lands from the gas. Atoms count as bonded within 1.22 times the sum of their covalent radii plus 0.1 Å, and hollows of different stacking aren't told apart.", "search": "The learned potential PET-MAD began 18 scans and 40 guesses with the bonds half made, and refined the lowest, which it also tried at 24 other places. Another learned potential climbed from 32 copies of the lowest tops. A second search began from a low pose of Al(CH3)3Cl* that DFT had relaxed, and DFT also tried pulling that apart. DFT tried 2 of the lowest paths, and a lower one may exist. Moves between sites and conformers are taken to be faster than the step. One calculator jumped between all these structures, which is the likely cause of any warning on its trajectory's energy.", "known_errors": ["Against 15 barriers of small molecules on Ru, Rh, Ir and NiAl, derived from measurements (three are those of functionals that match molecular beams, one of them RPBE), the mean absolute error was 0.41 eV (46% of the mean size) in rev-vdW-DF2, 0.50 (55%) in r²SCAN+rVV10, 0.35 (39%) in optB88-vdW and 0.16 (18%) in RPBE. On average rev-vdW-DF2 put the 7 from the gas 0.56 eV (77%) too low, the 5 splittings on the surface 0.29 eV (31%) too low and the 3 recombinations 0.28 eV (22%) too high. In rev-vdW-DF2, 29 differences between them of over 0.2 eV (0.87 on average) were 58% off, and 86% had the right sign. So rev-vdW-DF2 missed our pass mark (0.2 eV and 25%, with differences under 50% off and 85% right in sign). RPBE met it. Trends between faces are barely tested. No measured case had a halogen, a precursor or a large ligand, or was on Mo or a silicide.", "In all 26 whole reactions that were checked against tabulated enthalpies (of metal halides, carbonyls and RuO₄), all four methods put the way from the gaseous precursor to the film too far uphill, by a mean 1.6 to 1.9 eV a molecule (47% to 57% of the mean size). Their spread doesn't show this error, and how it's shared among the steps is unknown.", "A random 162 steps were searched again on PET-MAD alone, about three times as hard and from another seed. In rev-vdW-DF2 its top was over 0.1 eV lower (about 14% of a typical barrier) in 24, and that much higher in 11. Only 10 of the lower ones were converged saddles that lead to the products, and those were at most 0.5 eV lower.", "As a test of the program alone, VASP made r²SCAN+rVV10 single points on the same structures for 1099 steps of smaller fragments without spin. Its barriers differed from our DFT code's by a mean 0.004 eV (0.6% of their mean size), and by at most 0.03."], "outcome": "On the lowest proposed path DFT couldn't converge this step's saddle, so the barrier is only an estimate, which may be too high or too low. The top is no stationary point: DFT relaxed it with its reacting coordinates held where PET-MAD's path was highest, and with springs on any other bond within the adsorbate that was about to part. ", "in_rev-vdW-DF2": {"apart": {"Al(CH3)3Cl*": "Al to 4 Co; C to 3 Co (×2); H to 1 Co (×2); Cl to 1 Co", "Cl*": "Cl to 3 Co"}, "at_the_top": {"bonds_to_the_slab_Å": {"Al1–Co(s)": [2.38, 2.39, 2.58], "C2–Co(s)": [2.07, 2.25], "H4–Co(s)": [1.78], "C6–Co(s)": [2.06, 2.27], "H7–Co(s)": [1.78], "Cl14–Co(s)": [2.36, 2.65]}, "own_bonds_Å": {"Al1–C2": 2.42, "C2–H4": 1.16, "Al1–C6": 2.42, "C6–H7": 1.16, "Al1–C10": 1.96, "Al1–Cl14": 2.5}, "bader_charges_e": {"Al1": 2.04, "C2": -0.46, "C6": -0.46, "C10": -0.69, "Cl14": -0.66}, "work_function_eV": {"clean": 5.21, "with_it": 4.46}, "d_band_centre_of_the_bonded_atoms_when_clean_eV": -1.39, "moment_of_the_cell_μB": {"clean": 106.89, "with_it": 104.98}, "largest_move_of_a_slab_atom_Å": 0.12, "wavenumbers_cm-1": "38i 38 97 114 130 131 140 154 168 211 220 263 271 323 331 379 383 633 640 649 666 682 777 785 1187 1284 1285 1307 1312 1405 1407 1445 1451 2317 2329 2855 2865 2936 2939 2940 3008 3019", "structure_Å": "Al1 0.00 0.00 2.01; C2 2.37 -0.49 1.85; H3 2.31 0.44 2.46; H4 3.52 -0.58 1.80; H5 2.15 -1.34 2.51; C6 -2.38 -0.41 1.86; H7 -3.54 -0.53 1.80; H8 -2.16 -1.24 2.55; H9 -2.33 0.53 2.44; C10 -0.02 -0.34 3.94; H11 -0.88 0.16 4.42; H12 0.89 0.03 4.43; H13 -0.11 -1.42 4.16; Cl14 0.24 2.49 2.16; Co(s) -0.03 1.60 -0.01; Co(s) 1.28 -0.60 0.09; Co(s) -1.31 -0.58 0.11; Co(s) 3.69 -0.58 0.03; Co(s) -3.72 -0.57 0.03; Co(s) 1.22 3.71 0.03"}}, "notes": ["Al(CH3)3* has no energy, as it relaxed to Al(CH3)* + 2 CH3*."], "run_times": ["a search for a fragment's poses with the learned potential PET-MAD (78 atoms): 826 s on 16 vCPUs (Intel Xeon).", "a search for a step's saddles with the learned potential PET-MAD, 2 runs (78 atoms): 747 to 1,133 s each on 16 vCPUs (AMD EPYC, Intel Xeon).", "rev-vdW-DF2 search for a saddle and its ends in our DFT code, with the learned potential PET-MAD choosing the steps, 4 runs (78 atoms): 1,649 to 2,664 s each on 16 vCPUs (AMD EPYC, Intel Xeon).", "rev-vdW-DF2 relaxation of a slab in our DFT code (64 atoms): 82 s on 16 vCPUs (Intel Xeon).", "rev-vdW-DF2 single point on a slab in our DFT code, with a search for lower electronic states, 3 runs (64 to 78 atoms): 127 to 294 s each on 16 vCPUs (AMD EPYC, Intel Xeon).", "r²SCAN+rVV10 single point on a slab in our DFT code, with a search for lower electronic states, 2 runs (64 to 78 atoms): 241 to 275 s each on 16 vCPUs (AMD EPYC).", "optB88-vdW single point on a slab in our DFT code, with a search for lower electronic states, 2 runs (64 to 78 atoms): 277 to 324 s each on 16 vCPUs (Intel Xeon).", "RPBE single point on a slab in our DFT code, with a search for lower electronic states, 2 runs (64 to 78 atoms): 124 to 161 s each on 16 vCPUs (AMD EPYC).", "searches for saddles and their ends with a learned potential, and not DFT (78 atoms): 28 s on one shared H100.", "rev-vdW-DF2 force constants of an adsorbate by finite differences in our DFT code, 3 runs (78 atoms): 385 to 1,725 s each on 16 vCPUs (AMD EPYC, Intel Xeon)."]}